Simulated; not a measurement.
{"formula": "Cs5CdNi4F15", "space_group": "P6_3/mmc", "property": "altermagnetism and spin splitting", "method": {"name": "r²SCAN+U (U = 2.4 eV on Ni)", "program": "dft", "known_error": "Its classing of a given order agreed with a second analysis for all 137 antiferromagnets in our tests, so it is as sure as the calculated order and structure."}, "notes": ["These values belong to the calculated collinear order, which may well not be the real one, and another order would have others.", "The remaining notes are on the crystal's structure and ground state.", "In our tests on five chlorides and bromides, the gap in r²SCAN with a U was up to 1.5 eV too narrow. We have tested no fluoride, whose gap may be several eV too narrow.", "r²SCAN+U can choose the wrong magnetic order, or give one to a crystal that really has none."], "values": {"is_altermagnet": false, "largest_spin_moment_within_a_sphere_μB": 1.74, "best_other_order_less_best_altermagnet_meV_per_magnetic_atom": -2.1}, "structure": {"cell": {"a": 6.214, "c": 25.199}, "sites": [["Cs", "2c", "1/3", "2/3", 0.25], ["Cs", "4e", 0, 0, 0.1543], ["Cs", "4f", "1/3", "2/3", 0.0569], ["Cd", "2a", 0, 0, 0], ["Ni", "4f", "1/3", "2/3", 0.5912], ["Ni", "4f", "1/3", "2/3", 0.6974], ["F", "6h", 0.809, 0.618, 0.25], ["F", "12k", 0.1743, 0.3486, 0.5494], ["F", "12k", 0.4749, 0.9498, 0.6461]], "relaxed_in": "r²SCAN+U (U = 2.4 eV on Ni)", "starting_structure": "a calculated one from the Materials Cloud three-dimensional crystals database, as copied in the data set Massive Atomic Diversity"}, "ground_state": {"method": "r²SCAN+U", "program": "dft", "energy_above_hull_meV_per_atom": 1, "magnetic_order": "antiferromagnetic"}, "notes_on_the_results": {"notes": ["In the calculated order, spins are parallel out to 5.33 Å, and opposed in all of the Ni1–Ni1 pairs at 5.83 Å and in none at 6.21 Å. An element's sites are numbered as they come in the structure. The real crystal's pattern can be another.", "It isn't an altermagnet, since an inversion takes one spin's atoms to the other's, which makes the two spins' bands the same at every k-point. Of the orders that were searched, the best altermagnet lies 2.1 meV per Ni higher. That compares the best order of each sort on the structure and k-points of the search's rougher runs, and so leaves out what each gains by relaxing."]}}